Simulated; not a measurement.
{"formula": "YAl3(BO3)4", "space_group": "R32", "property": "point defect", "of": {"defect": "Si on Al's site"}, "method": {"name": "HSE06 supercell at one k-point, with the atoms held where r²SCAN left them after a search in PBEsol, and corrected for its size", "program": "VASP 6.6.1, with our DFT code for the band gap and the permittivities, and pydefect 0.10.1 for the correction", "known_error": "Twenty donors' levels were 0.13 eV from measured ones on average, but the eight deeper than 0.1 eV were 0.3 off and the worst 1.2."}, "notes": ["Charges from +1 to −1 were calculated, in a supercell of 120 atoms whose images lie 11.0 Å apart. There, at one mean-value k-point, away from Γ, VASP relaxed eleven defect structures with PBEsol, and then, with r²SCAN, the best at each charge that the defect held. A relaxation stops, often at its first step in the second functional, once it is predicted to gain under 4 meV more in the first or 8 meV in the second, and that gain is counted. One that runs out of steps may have up to 50 meV left. The size correction (after Kumagai and Oba) uses a static permittivity of 9.8 to 10.9 by axis.", "Only the nearest neighbours are listed, so longer bonds may be left out.", "The remaining notes are on the crystal's structure and ground state.", "The gap in r²SCAN is typically 20 to 30% too narrow, by our tests."], "caution": "Some of these results are doubtful; see the notes after them.", "values": {"host_band_gap_eV": 7.37, "stable_charges": [1, 0, -1], "transition_levels": [{"charges": "+1/0", "above_valence_band_eV": 6.3, "below_conduction_band_eV": 1.07}, {"charges": "0/-1", "above_valence_band_eV": 6.6, "below_conduction_band_eV": 0.77}]}, "structure": {"cell": {"a": 9.286, "c": 7.225}, "sites": [["Y", "3a", 0, 0, 0], ["Al", "9d", 0.4442, 0, 0], ["B", "3b", 0, 0, 0.5], ["B", "9e", 0.557, 0, 0.5], ["O", "9e", 0.1488, 0, 0.5], ["O", "9e", 0.4087, 0, 0.5], ["O", "18f", 0.0331, 0.816, 0.1881]], "relaxed_in": "r²SCAN", "starting_structure": "a calculated one from the Materials Project"}, "ground_state": {"method": "r²SCAN", "program": "our DFT code", "energy_above_hull_meV_per_atom": 0, "magnetic_order": "none"}, "notes_on_the_results": {"notes": ["VASP then ran HSE06 on three of the defect's structures and on the perfect cell, with the atoms held. Those are the states that were stable in r²SCAN or might become so, and the hybrid hasn't tested any other charge. The valence-band top is the perfect cell's highest level, moved by r²SCAN's step from its k-point to the true top, and the gap of 7.4 eV is HSE06's by our DFT code.", "As the Fermi level rises through the gap, the defect's charge goes from +1 to 0, then −1. (+1/0) lies 6.30 eV above the valence-band top and 1.07 eV below the conduction-band bottom. (0/−1) lies 6.60 eV above the valence-band top and 0.77 eV below the conduction-band bottom.", "Counting from the valence-band top, the study from r²SCAN's energies, in the same gap, has (+1/0) at 6.26 eV; (0/−1) at 6.84 eV.", "At a charge of +1, it has 6 O at 1.76 to 1.83 Å, where Al had 6 O at 1.86 to 1.93 Å. At a charge of 0, with one unpaired electron and 77% of the atoms' spin on one Y and one B, it has 6 O at 1.75 to 1.86 Å, where Al had 6 O at 1.86 to 1.93 Å. At a charge of −1, it has 4 O at 1.80 to 2.18 Å, where Al had 6 O at 1.86 to 1.93 Å (of which 2 O are now 2.46 Å away), and 2 O atoms have moved 0.7 Å away from the defect's site.", "In the study in r²SCAN, the last electron at a charge of −1 is bound hardly more deeply, if at all, than one that traps itself in the perfect crystal, which gains 1.07 eV with its self-interaction avoided. So it may belong or pass to the host, and that charge may not be stable. HSE06 often makes so wide a gap too narrow, by a few tenths of an eV or, in the widest, by over 2 eV, so levels may lie further from one edge or both than is given, and one just inside the true gap may be missed."]}, "run_times": {"this_property": ["Our DFT code, r²SCAN single point (20 atoms, 4×4×4 k-mesh): 9 s on 4 vCPUs (AMD EPYC).", "Our DFT code, HSE06 single point with band energies (20 atoms, 28 k-points, bands at 4 k-points): 42 s on 16 vCPUs (AMD EPYC).", "Our DFT code, r²SCAN single point with band energies (20 atoms, 100 k-points, bands at 4 k-points): 10 s on 4 vCPUs (AMD EPYC).", "Our DFT code, r²SCAN DFPT Γ-point phonons, permittivity and Born charges with their ground state (20 atoms, 4×4×4 k-mesh, further k-points of its own for the field's response): 20 s on 16 vCPUs (AMD EPYC).", "pydefect, finite-size charge corrections, 12 runs: 2 s each on 4 vCPUs, summing to 24 s.", "Its runs, timed or not, include those on the perfect crystal, and the semilocal search for the defect's structures."]}}